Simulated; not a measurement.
{"series": "exchange with a surface group, as the crystal changes (reaction: PH₃(g) + H* → PH₂* + H₂(g); face: (001)-2×1; cover of the other sites: H)", "what_changes": "the crystal", "about": "These values are gathered from the members' own records, and the series may have further members that aren't given here. A pair of members is compared in the methods that have both. The methods disagree on it if two put it in opposite orders, each by more than any stated margin, and it's otherwise too close to tell if one is within that margin. Signs are counted likewise. A percentage is null where the mean size is within the margin. Agreement between methods doesn't show that they're right.", "quantities": [{"quantity": "the barrier from the lowest earlier minimum on the surface to the saddle, in eV", "methods_and_checks": ["Plane-wave PAW DFT on slabs in the DFT code, with no zero-point terms. A learned potential proposed the structures, r²SCAN+rVV10 converged them, and any other method is a single point on those. This sort of step hasn't been checked against measurements. Where 17 of our saddles' energies from the gas were set against experiments, mostly for small molecules on silicon and metals, r²SCAN+rVV10 was off by 0.38 eV on average (70% of their mean size), and too low in 16. On the same structures the error was 0.30 eV (55%) in rev-vdW-DF2, 0.28 eV (51%) in RPBE. RPBE has no dispersion term, so can put a state that dispersion binds, as it does a large adsorbed molecule, far too high. The methods' agreement is therefore also counted without it. A value “on a cluster” is a hybrid's on the slab, corrected to the named method on a cluster that is cut from it, and so isn't independent of that hybrid's."], "members": [{"member": "Ge, at a surface Ge atom", "r²SCAN+rVV10": 2.1, "CCSD(T) on a cluster": 2.57, "HSE06-D3(BJ)": 2.18, "rev-vdW-DF2": 1.92, "RPBE": 1.95, "ωB97M-V": 2.61}, {"member": "Si, at a surface Si atom", "r²SCAN+rVV10": 2.12, "CCSD(T) on a cluster": 2.57, "HSE06-D3(BJ)": 2.17, "rev-vdW-DF2": 2.04, "RPBE": 2.09, "ωB97M-V": 2.6}], "agreement": {"margin": 0.03, "all methods but CCSD(T) on a cluster and RPBE": {"on_each_member's_sign": {"agree": 2, "disagree": 0}, "on_each_pair's_order": {"agree": 0, "disagree": 0, "too_close_to_tell": 1}}, "all methods": {"on_each_member's_sign": {"agree": 2, "disagree": 0}, "on_each_pair's_order": {"agree": 0, "disagree": 0, "too_close_to_tell": 1}}, "HSE06-D3(BJ) against r²SCAN+rVV10": {"on_each_member's_sign": {"agree": 2, "disagree": 0}, "on_each_pair's_order": {"agree": 0, "disagree": 0, "too_close_to_tell": 1}, "mean_difference": 0.065, "mean_absolute_difference_as_percent_of_the_mean_size": 3.1, "mean_absolute_difference_in_changes_between_members_as_percent_of_their_mean_size": null}, "rev-vdW-DF2 against r²SCAN+rVV10": {"on_each_member's_sign": {"agree": 2, "disagree": 0}, "on_each_pair's_order": {"agree": 0, "disagree": 0, "too_close_to_tell": 1}, "mean_difference": -0.13, "mean_absolute_difference_as_percent_of_the_mean_size": 6.2, "mean_absolute_difference_in_changes_between_members_as_percent_of_their_mean_size": null}, "ωB97M-V against r²SCAN+rVV10": {"on_each_member's_sign": {"agree": 2, "disagree": 0}, "on_each_pair's_order": {"agree": 0, "disagree": 0, "too_close_to_tell": 1}, "mean_difference": 0.495, "mean_absolute_difference_as_percent_of_the_mean_size": 23.5, "mean_absolute_difference_in_changes_between_members_as_percent_of_their_mean_size": null}, "CCSD(T) on a cluster against r²SCAN+rVV10": {"on_each_member's_sign": {"agree": 2, "disagree": 0}, "on_each_pair's_order": {"agree": 0, "disagree": 0, "too_close_to_tell": 1}, "mean_difference": 0.46, "mean_absolute_difference_as_percent_of_the_mean_size": 21.8, "mean_absolute_difference_in_changes_between_members_as_percent_of_their_mean_size": null}, "RPBE against r²SCAN+rVV10": {"on_each_member's_sign": {"agree": 2, "disagree": 0}, "on_each_pair's_order": {"agree": 0, "disagree": 0, "too_close_to_tell": 1}, "mean_difference": -0.09, "mean_absolute_difference_as_percent_of_the_mean_size": 4.3, "mean_absolute_difference_in_changes_between_members_as_percent_of_their_mean_size": null}}}, {"quantity": "the largest rise on the whole way from the reactants to the products, any desorption included, in eV", "methods_and_checks": ["Plane-wave PAW DFT on slabs in the DFT code, with no zero-point terms. A learned potential proposed the structures, r²SCAN+rVV10 converged them, and any other method is a single point on those. This sort of step hasn't been checked against measurements. Where 17 of our saddles' energies from the gas were set against experiments, mostly for small molecules on silicon and metals, r²SCAN+rVV10 was off by 0.38 eV on average (70% of their mean size), and too low in 16. On the same structures the error was 0.30 eV (55%) in rev-vdW-DF2, 0.28 eV (51%) in RPBE. RPBE has no dispersion term, so can put a state that dispersion binds, as it does a large adsorbed molecule, far too high. The methods' agreement is therefore also counted without it. A value “on a cluster” is a hybrid's on the slab, corrected to the named method on a cluster that is cut from it, and so isn't independent of that hybrid's."], "members": [{"member": "Ge, at a surface Ge atom", "r²SCAN+rVV10": 2.1, "CCSD(T) on a cluster": 2.57, "HSE06-D3(BJ)": 2.18, "rev-vdW-DF2": 1.92, "RPBE": 2.15, "ωB97M-V": 2.61}, {"member": "Si, at a surface Si atom", "r²SCAN+rVV10": 2.12, "CCSD(T) on a cluster": 2.57, "HSE06-D3(BJ)": 2.17, "rev-vdW-DF2": 2.04, "RPBE": 2.3, "ωB97M-V": 2.6}], "agreement": {"margin": 0.03, "all methods but CCSD(T) on a cluster and RPBE": {"on_each_member's_sign": {"agree": 2, "disagree": 0}, "on_each_pair's_order": {"agree": 0, "disagree": 0, "too_close_to_tell": 1}}, "all methods": {"on_each_member's_sign": {"agree": 2, "disagree": 0}, "on_each_pair's_order": {"agree": 0, "disagree": 0, "too_close_to_tell": 1}}, "HSE06-D3(BJ) against r²SCAN+rVV10": {"on_each_member's_sign": {"agree": 2, "disagree": 0}, "on_each_pair's_order": {"agree": 0, "disagree": 0, "too_close_to_tell": 1}, "mean_difference": 0.065, "mean_absolute_difference_as_percent_of_the_mean_size": 3.1, "mean_absolute_difference_in_changes_between_members_as_percent_of_their_mean_size": null}, "rev-vdW-DF2 against r²SCAN+rVV10": {"on_each_member's_sign": {"agree": 2, "disagree": 0}, "on_each_pair's_order": {"agree": 0, "disagree": 0, "too_close_to_tell": 1}, "mean_difference": -0.13, "mean_absolute_difference_as_percent_of_the_mean_size": 6.2, "mean_absolute_difference_in_changes_between_members_as_percent_of_their_mean_size": null}, "ωB97M-V against r²SCAN+rVV10": {"on_each_member's_sign": {"agree": 2, "disagree": 0}, "on_each_pair's_order": {"agree": 0, "disagree": 0, "too_close_to_tell": 1}, "mean_difference": 0.495, "mean_absolute_difference_as_percent_of_the_mean_size": 23.5, "mean_absolute_difference_in_changes_between_members_as_percent_of_their_mean_size": null}, "CCSD(T) on a cluster against r²SCAN+rVV10": {"on_each_member's_sign": {"agree": 2, "disagree": 0}, "on_each_pair's_order": {"agree": 0, "disagree": 0, "too_close_to_tell": 1}, "mean_difference": 0.46, "mean_absolute_difference_as_percent_of_the_mean_size": 21.8, "mean_absolute_difference_in_changes_between_members_as_percent_of_their_mean_size": null}, "RPBE against r²SCAN+rVV10": {"on_each_member's_sign": {"agree": 2, "disagree": 0}, "on_each_pair's_order": {"agree": 0, "disagree": 0, "too_close_to_tell": 1}, "mean_difference": 0.115, "mean_absolute_difference_as_percent_of_the_mean_size": 5.5, "mean_absolute_difference_in_changes_between_members_as_percent_of_their_mean_size": null}}}, {"quantity": "the saddle's energy from the gas, in eV", "methods_and_checks": ["Plane-wave PAW DFT on slabs in the DFT code, with no zero-point terms. A learned potential proposed the structures, r²SCAN+rVV10 converged them, and any other method is a single point on those. This sort of step hasn't been checked against measurements. Where 17 of our saddles' energies from the gas were set against experiments, mostly for small molecules on silicon and metals, r²SCAN+rVV10 was off by 0.38 eV on average (70% of their mean size), and too low in 16. On the same structures the error was 0.30 eV (55%) in rev-vdW-DF2, 0.28 eV (51%) in RPBE. RPBE has no dispersion term, so can put a state that dispersion binds, as it does a large adsorbed molecule, far too high. The methods' agreement is therefore also counted without it. A value “on a cluster” is a hybrid's on the slab, corrected to the named method on a cluster that is cut from it, and so isn't independent of that hybrid's."], "members": [{"member": "Ge, at a surface Ge atom", "r²SCAN+rVV10": 1.88, "CCSD(T) on a cluster": 2.27, "HSE06-D3(BJ)": 1.85, "rev-vdW-DF2": 1.72, "RPBE": 2.15, "ωB97M-V": 2.31}, {"member": "Si, at a surface Si atom", "r²SCAN+rVV10": 1.92, "CCSD(T) on a cluster": 2.29, "HSE06-D3(BJ)": 1.86, "rev-vdW-DF2": 1.84, "RPBE": 2.3, "ωB97M-V": 2.31}], "agreement": {"margin": 0.03, "all methods but CCSD(T) on a cluster and RPBE": {"on_each_member's_sign": {"agree": 2, "disagree": 0}, "on_each_pair's_order": {"agree": 0, "disagree": 0, "too_close_to_tell": 1}}, "all methods": {"on_each_member's_sign": {"agree": 2, "disagree": 0}, "on_each_pair's_order": {"agree": 0, "disagree": 0, "too_close_to_tell": 1}}, "HSE06-D3(BJ) against r²SCAN+rVV10": {"on_each_member's_sign": {"agree": 2, "disagree": 0}, "on_each_pair's_order": {"agree": 0, "disagree": 0, "too_close_to_tell": 1}, "mean_difference": -0.045, "mean_absolute_difference_as_percent_of_the_mean_size": 2.4, "mean_absolute_difference_in_changes_between_members_as_percent_of_their_mean_size": 75.0}, "rev-vdW-DF2 against r²SCAN+rVV10": {"on_each_member's_sign": {"agree": 2, "disagree": 0}, "on_each_pair's_order": {"agree": 1, "disagree": 0}, "mean_difference": -0.12, "mean_absolute_difference_as_percent_of_the_mean_size": 6.3, "mean_absolute_difference_in_changes_between_members_as_percent_of_their_mean_size": 200.0}, "ωB97M-V against r²SCAN+rVV10": {"on_each_member's_sign": {"agree": 2, "disagree": 0}, "on_each_pair's_order": {"agree": 0, "disagree": 0, "too_close_to_tell": 1}, "mean_difference": 0.41, "mean_absolute_difference_as_percent_of_the_mean_size": 21.6, "mean_absolute_difference_in_changes_between_members_as_percent_of_their_mean_size": 100.0}, "CCSD(T) on a cluster against r²SCAN+rVV10": {"on_each_member's_sign": {"agree": 2, "disagree": 0}, "on_each_pair's_order": {"agree": 0, "disagree": 0, "too_close_to_tell": 1}, "mean_difference": 0.38, "mean_absolute_difference_as_percent_of_the_mean_size": 20.0, "mean_absolute_difference_in_changes_between_members_as_percent_of_their_mean_size": 50.0}, "RPBE against r²SCAN+rVV10": {"on_each_member's_sign": {"agree": 2, "disagree": 0}, "on_each_pair's_order": {"agree": 1, "disagree": 0}, "mean_difference": 0.325, "mean_absolute_difference_as_percent_of_the_mean_size": 17.1, "mean_absolute_difference_in_changes_between_members_as_percent_of_their_mean_size": 275.0}}}, {"quantity": "the adsorption energy, in eV", "methods_and_checks": ["Plane-wave PAW DFT on slabs in the DFT code, with no zero-point terms. A learned potential proposed the structures, r²SCAN+rVV10 converged them, and any other method is a single point on those. This sort of step hasn't been checked against measurements. Where 17 of our saddles' energies from the gas were set against experiments, mostly for small molecules on silicon and metals, r²SCAN+rVV10 was off by 0.38 eV on average (70% of their mean size), and too low in 16. On the same structures the error was 0.30 eV (55%) in rev-vdW-DF2, 0.28 eV (51%) in RPBE. RPBE has no dispersion term, so can put a state that dispersion binds, as it does a large adsorbed molecule, far too high. The methods' agreement is therefore also counted without it. A value “on a cluster” is a hybrid's on the slab, corrected to the named method on a cluster that is cut from it, and so isn't independent of that hybrid's."], "members": [{"member": "Ge, at a surface Ge atom", "r²SCAN+rVV10": -0.23, "CCSD(T) on a cluster": -0.3, "HSE06-D3(BJ)": -0.33, "rev-vdW-DF2": -0.2, "RPBE": 0.2, "ωB97M-V": -0.3}, {"member": "Si, at a surface Si atom", "r²SCAN+rVV10": -0.2, "CCSD(T) on a cluster": -0.28, "HSE06-D3(BJ)": -0.31, "rev-vdW-DF2": -0.21, "RPBE": 0.21, "ωB97M-V": -0.29}], "agreement": {"margin": 0.03, "all methods but CCSD(T) on a cluster and RPBE": {"on_each_member's_sign": {"agree": 2, "disagree": 0}, "on_each_pair's_order": {"agree": 0, "disagree": 0, "too_close_to_tell": 1}}, "all methods": {"on_each_member's_sign": {"agree": 0, "disagree": 2}, "on_each_pair's_order": {"agree": 0, "disagree": 0, "too_close_to_tell": 1}}, "HSE06-D3(BJ) against r²SCAN+rVV10": {"on_each_member's_sign": {"agree": 2, "disagree": 0}, "on_each_pair's_order": {"agree": 0, "disagree": 0, "too_close_to_tell": 1}, "mean_difference": -0.105, "mean_absolute_difference_as_percent_of_the_mean_size": 48.8, "mean_absolute_difference_in_changes_between_members_as_percent_of_their_mean_size": null}, "rev-vdW-DF2 against r²SCAN+rVV10": {"on_each_member's_sign": {"agree": 2, "disagree": 0}, "on_each_pair's_order": {"agree": 0, "disagree": 0, "too_close_to_tell": 1}, "mean_difference": 0.01, "mean_absolute_difference_as_percent_of_the_mean_size": 9.3, "mean_absolute_difference_in_changes_between_members_as_percent_of_their_mean_size": null}, "ωB97M-V against r²SCAN+rVV10": {"on_each_member's_sign": {"agree": 2, "disagree": 0}, "on_each_pair's_order": {"agree": 0, "disagree": 0, "too_close_to_tell": 1}, "mean_difference": -0.08, "mean_absolute_difference_as_percent_of_the_mean_size": 37.2, "mean_absolute_difference_in_changes_between_members_as_percent_of_their_mean_size": null}, "CCSD(T) on a cluster against r²SCAN+rVV10": {"on_each_member's_sign": {"agree": 2, "disagree": 0}, "on_each_pair's_order": {"agree": 0, "disagree": 0, "too_close_to_tell": 1}, "mean_difference": -0.075, "mean_absolute_difference_as_percent_of_the_mean_size": 34.9, "mean_absolute_difference_in_changes_between_members_as_percent_of_their_mean_size": null}, "RPBE against r²SCAN+rVV10": {"on_each_member's_sign": {"agree": 0, "disagree": 2}, "on_each_pair's_order": {"agree": 0, "disagree": 0, "too_close_to_tell": 1}, "mean_difference": 0.42, "mean_absolute_difference_as_percent_of_the_mean_size": 195.3, "mean_absolute_difference_in_changes_between_members_as_percent_of_their_mean_size": null}}}, {"quantity": "the reaction energy, in eV", "methods_and_checks": ["Plane-wave PAW DFT on slabs in the DFT code, with no zero-point terms. A learned potential proposed the structures, r²SCAN+rVV10 converged them, and any other method is a single point on those. This sort of step hasn't been checked against measurements. Where 17 of our saddles' energies from the gas were set against experiments, mostly for small molecules on silicon and metals, r²SCAN+rVV10 was off by 0.38 eV on average (70% of their mean size), and too low in 16. On the same structures the error was 0.30 eV (55%) in rev-vdW-DF2, 0.28 eV (51%) in RPBE. RPBE has no dispersion term, so can put a state that dispersion binds, as it does a large adsorbed molecule, far too high. The methods' agreement is therefore also counted without it. A value “on a cluster” is a hybrid's on the slab, corrected to the named method on a cluster that is cut from it, and so isn't independent of that hybrid's."], "members": [{"member": "Ge, at a surface Ge atom", "r²SCAN+rVV10": -0.32, "CCSD(T) on a cluster": -0.29, "HSE06-D3(BJ)": -0.39, "rev-vdW-DF2": -0.36, "RPBE": -0.13, "ωB97M-V": -0.25}, {"member": "Si, at a surface Si atom", "r²SCAN+rVV10": -0.27, "CCSD(T) on a cluster": -0.24, "HSE06-D3(BJ)": -0.35, "rev-vdW-DF2": -0.31, "RPBE": -0.05, "ωB97M-V": -0.21}], "agreement": {"margin": 0.03, "all methods but CCSD(T) on a cluster and RPBE": {"on_each_member's_sign": {"agree": 2, "disagree": 0}, "on_each_pair's_order": {"agree": 1, "disagree": 0}}, "all methods": {"on_each_member's_sign": {"agree": 2, "disagree": 0}, "on_each_pair's_order": {"agree": 1, "disagree": 0}}, "HSE06-D3(BJ) against r²SCAN+rVV10": {"on_each_member's_sign": {"agree": 2, "disagree": 0}, "on_each_pair's_order": {"agree": 1, "disagree": 0}, "mean_difference": -0.075, "mean_absolute_difference_as_percent_of_the_mean_size": 25.4, "mean_absolute_difference_in_changes_between_members_as_percent_of_their_mean_size": 20.0}, "rev-vdW-DF2 against r²SCAN+rVV10": {"on_each_member's_sign": {"agree": 2, "disagree": 0}, "on_each_pair's_order": {"agree": 1, "disagree": 0}, "mean_difference": -0.04, "mean_absolute_difference_as_percent_of_the_mean_size": 13.6, "mean_absolute_difference_in_changes_between_members_as_percent_of_their_mean_size": 0.0}, "ωB97M-V against r²SCAN+rVV10": {"on_each_member's_sign": {"agree": 2, "disagree": 0}, "on_each_pair's_order": {"agree": 1, "disagree": 0}, "mean_difference": 0.065, "mean_absolute_difference_as_percent_of_the_mean_size": 22.0, "mean_absolute_difference_in_changes_between_members_as_percent_of_their_mean_size": 20.0}, "CCSD(T) on a cluster against r²SCAN+rVV10": {"on_each_member's_sign": {"agree": 2, "disagree": 0}, "on_each_pair's_order": {"agree": 1, "disagree": 0}, "mean_difference": 0.03, "mean_absolute_difference_as_percent_of_the_mean_size": 10.2, "mean_absolute_difference_in_changes_between_members_as_percent_of_their_mean_size": 0.0}, "RPBE against r²SCAN+rVV10": {"on_each_member's_sign": {"agree": 2, "disagree": 0}, "on_each_pair's_order": {"agree": 1, "disagree": 0}, "mean_difference": 0.205, "mean_absolute_difference_as_percent_of_the_mean_size": 69.5, "mean_absolute_difference_in_changes_between_members_as_percent_of_their_mean_size": 60.0}}}]}